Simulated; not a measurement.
{"formula": "Mg4Zn3", "space_group": "P6_3/m", "property": "plasma frequency and Fermi velocity", "method": {"name": "r²SCAN", "program": "The DFT code and BoltzTraP2 26.3.1", "known_error": "In our tests on 28 metals, its plasma frequencies missed the measured ones by 13% in the median and were mostly too high, most of all in the magnets Fe and FeSn, at 1.7 and 2.6 times the measured."}, "notes": ["BoltzTraP2 interpolated the bands from 1869 irreducible k-points. The sums over the Fermi surface are at 300 K, without spin–orbit coupling. The plasma frequency is Drude's, unscreened. All electrons are taken to have one mean free path λ, which isn't calculated. Correlations that make electrons heavier are left out."], "caution": "The crystal's structure or ground state is in some doubt; see the notes after the results.", "values": {"plasma_frequency_eV": 5.81, "rms_fermi_velocity_1e5_m_per_s": 9.21, "resistivity_times_mean_free_path_1e-16_ohm_m2": 14.0, "lowest_plasma_frequency_eV": 5.76, "highest_plasma_frequency_eV": 5.84, "resistivity_times_mean_free_path_along_best_axis_1e-16_ohm_m2": 13.8, "resistivity_times_mean_free_path_along_worst_axis_1e-16_ohm_m2": 14.1}, "structure": {"cell": {"a": 7.977, "c": 4.604}, "sites": [["Mg", "2c", "1/3", "2/3", 0.25], ["Mg", "6h", 0.0162, 0.2413, 0.25], ["Zn", "6h", 0.4768, 0.3902, 0.25]], "relaxed_in": "r²SCAN", "starting_structure": "a calculated one from the Open Quantum Materials Database"}, "ground_state": {"method": "r²SCAN", "program": "dft", "energy_above_hull_meV_per_atom": 68, "magnetic_order": "none"}, "notes_on_the_results": {"notes": ["The plasma frequency is 5.84 eV in the ab plane and 5.76 along c, with a root mean square of 5.81. On their own k-mesh, these sums have 0.28 states per eV and atom at the Fermi level.", "The resistivity times λ is 14.1 × 10⁻¹⁶ Ω m² in the ab plane and 13.8 along c, with a harmonic mean of 14.0.", "The remaining notes are on the crystal's structure and ground state.", "Another structure of this formula, one from Alexandria in space group P6/mmm, lies 34 meV per atom below the crystal."]}, "run_times": {"this_property": ["r²SCAN single point with band energies, 10 runs (14 atoms, 225 k-points): from 11 s (bands at 48 k-points) to 49 s (bands at 934 k-points) on 16 vCPUs, summing to 4.2 min.", "BoltzTraP2, band interpolation and Boltzmann transport, 5 runs (14 atoms, 9 bands): from 13 s (48 irreducible k-points) to 38 s (1,869 irreducible k-points) on 4 vCPUs (AMD EPYC), summing to 1.7 min.", "Together these used 74 vCPU-minutes."]}}